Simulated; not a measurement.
{"formula": "Ba3Zn2Ge3", "space_group": "Cmcm", "property": "relaxed structure and formation energy", "method": {"name": "r²SCAN", "program": "dft", "known_error": "On alloys and other crystals with few anions or none in our tests, it missed measured formation enthalpies by 0.05 eV per atom and volumes by 1.5% on average. Its competing phases and elements may have used any of our builds. Put on one zero, their energies agreed within 0.13 meV per atom in nine of ten, but about one magnetic run in fifty ended in another state."}, "notes": ["The hull is built from a list of measured and predicted phases of these elements, in the same method. Most of those were relaxed by a learned potential and then loosely by DFT, which in a few left the potential's cell as it was.", "The states at the Fermi level are averaged over about 0.1 eV.", "A label such as Ba1 counts that element's sites, in the structure's order.", "The formation energy is relative to bcc Ba, hcp Zn and diamond Ge.", "Our list of phases has no other structure of this formula, so none was compared."], "caution": "Some of these results are doubtful; see the notes after them.", "values": {"formation_energy_eV_per_atom": -0.544, "energy_above_hull_meV_per_atom": 83, "cohesive_energy_eV_per_atom": 3.13, "band_gap_eV": 0.0, "states_at_fermi_level_per_eV_per_atom": 0.02, "unenhanced_sommerfeld_coefficient_mJ_per_K2_per_mol_of_atoms": 0.05, "density_g_per_cm3": 5.79, "volume_Å3_per_atom": 27.26, "magnetic_order": "none", "dimensions_of_bonding": 3, "is_polar": false, "nearest_neighbours_Å": {"Zn–Ge": 2.64, "Ge–Ge": 2.65, "Ba–Zn": 3.28, "Ba–Ge": 3.29}, "neighbours": {"Ba1": "5 Ge (2 at 3.29, 1 at 3.42 and 2 at 3.46 Å), 4 Zn at 3.68 Å and 6 Ba (2 at 3.95 and 4 at 4.06 Å)", "Ba2": "4 Zn (2 at 3.28, 1 at 3.38 and 1 at 3.44 Å), 7 Ge at 3.31 to 3.67 Å and 4 Ba (1 at 3.95, 2 at 4.06 and 1 at 4.10 Å)", "Zn": "4 Ge (1 at 2.64, 1 at 2.81 and 2 at 2.89 Å) and 6 Ba at 3.28 to 3.68 Å", "Ge1": "2 Zn at 2.64 Å (136° apart) and 7 Ba (2 at 3.29, 1 at 3.42 and 4 at 3.53 Å)", "Ge2": "1 Ge at 2.65 Å, 3 Zn (1 at 2.81 and 2 at 2.89 Å) and 6 Ba at 3.31 to 3.67 Å"}, "shortest_distances_of_other_pairs_Å": {"Zn–Zn": 3.99}, "lowest_mixture_of_other_formulas": [{"formula": "BaZnGe", "space_group": "P6_3/mmc", "share_of_atoms": 0.75, "formation_energy_eV_per_atom": -0.596, "structure_is_from": "the Materials Project"}, {"formula": "BaGe", "space_group": "Cmcm", "share_of_atoms": 0.25, "formation_energy_eV_per_atom": -0.719, "structure_is_from": "the Materials Project"}], "energy_above_that_mixture_meV_per_atom": 83}, "structure": {"cell": {"a": 4.998, "b": 11.104, "c": 15.719}, "sites": [["Ba", "4c", 0, 0.1032, 0.25], ["Ba", "8f", 0, 0.3966, 0.1081], ["Zn", "8f", 0, 0.2942, 0.5941], ["Ge", "4c", 0, 0.7954, 0.25], ["Ge", "8f", 0, 0.1116, 0.0298]], "relaxed_in": "r²SCAN", "before_relaxation": {"source": "a guess, made by putting other elements into a known structure and scaling its cell", "space_group": "Cmcm", "cell": {"a": 4.891, "b": 11.641, "c": 15.912}, "sites": [["Ba", "4c", 0, 0.1308, 0.25], ["Ba", "8f", 0, 0.4104, 0.1106], ["Zn", "8f", 0, 0.2893, 0.5952], ["Ge", "4c", 0, 0.8317, 0.25], ["Ge", "8f", 0, 0.1116, 0.0366]]}}, "notes_on_the_results": {"notes": ["DFT reaches this structure both by itself and after a learned potential has taken the relaxation's first steps. No distortion of lower symmetry was looked for, except any that an order of spins or orbitals brings, so the crystal may be unstable against one.", "The crystal's relaxation moved far from the starting structure.", "No moments survive from a start with parallel spins.", "It has no gap, as the valence and conduction bands overlap, by at least 0.28 eV."]}, "run_times": {"relaxation_and_ground_state": ["The learned potential PET-MAD, first guess at the structure, which DFT may not use (16 atoms): 20 s on 4 vCPUs (AMD EPYC).", "r²SCAN single point, 3 runs (16 atoms): from 27 s (96 k-points, light settings) to 35 s (24 k-points, spin-polarised) on 4 vCPUs (Intel Xeon), summing to 97 s.", "r²SCAN single point, 2 runs (16 atoms): 15 s (240 k-points) and 18 s (96 k-points, spin-polarised, light settings) on 16 vCPUs (Intel Xeon).", "r²SCAN relaxation, 2 runs (16 atoms, 6 steps): 28 s (40 k-points) and 42 s (96 k-points) on 16 vCPUs (Intel Xeon).", "r²SCAN single point with band energies, 2 runs (16 atoms, 120 k-points): 15 s (bands at 112 k-points) and 18 s (bands at 21 k-points) on 16 vCPUs.", "Together these used 44 vCPU-minutes."]}}